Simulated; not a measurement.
{"fragment": "CH3C(CH2)(CH3)N", "formula": "C4H8N", "face": "hexagonal MoSi₂(10-11)", "about": "Part of a network of reactions for the thermal atomic layer deposition of MoSi2 on itself. The slab was cut from the crystal at rev-vdW-DF2's lattice (a = 4.612, c = 6.600 Å), and is 6.8 Å thick, with its lowest 45% of atoms held and Si outermost. In rev-vdW-DF2 it had the lowest surface energy, by only 0.7%, of 24 endings of 6 low-index faces that aren't polar, each in its smallest cell, at chemical potentials midway between those of the film's equilibria with its two neighbouring solids. In rev-vdW-DF2's tests of this slab with Cl, CO and an adatom, a finer k-mesh than the energies' moved an energy of adsorption by up to 0.02 eV (1.5%), a wider cell (where the site was the same) by 0.02 eV (1.3%), and more held layers by 0.03 eV (2.0%), where the percentages are of those energies' mean size. The solid MoSi2 of a cycle's reactions is the usual form, against which this one's static energy is +0.028 eV an atom in rev-vdW-DF2. The film is taken to be this form of the crystal, though it may grow in another, or be amorphous.", "method": "Plane-wave PAW DFT. rev-vdW-DF2 made the structures and vibrations, from starts that learned potentials proposed, and r²SCAN+rVV10, optB88-vdW and RPBE are single points on those structures. optB88-vdW is close kin to rev-vdW-DF2, so their agreement shows little, and RPBE has no dispersion, so it binds large fragments too weakly. A star marks what is adsorbed. Each fragment is alone in its cell on a clean face, where a film that grows is crowded and rough. Energies are electronic, with no zero-point energy unless they say so. The slab is Mo18Si42, with its lowest 27 atoms held, in a cell of 1.07 nm² by 25 Å, with a dipole correction. Its k-mesh is 2×2 shifted for structures and 3×3 for energies, which are extrapolated from a Gaussian smearing of 0.2 eV. Each energy had a search for lower electronic states. rev-vdW-DF2's also tested for a magnet, and the other methods have spin only where it found one. Free molecules and solids were relaxed in rev-vdW-DF2 too, in cells and meshes of their own, and each method has one cutoff for them and the slab. Atoms count as bonded within 1.22 times the sum of their covalent radii plus 0.1 Å, and hollows of different stacking aren't told apart. Wavenumbers are with the slab held still, so by the reduced mass the stretch of a bond to one of its atoms is too low, by up to about half where that atom is much the lighter.", "search": "The learned potential PET-MAD relaxed 112 starts, which were made by docking it at random sites. It then tried 96 changes to the lowest. Another learned potential relaxed 144 more starts. DFT relaxed 5 of the proposed structures.", "known_errors": ["Against 9 binding energies of H, O and small molecules on Ru, Rh and Ir, derived from measurements, the mean absolute error was 0.33 eV (29% of the mean size) in rev-vdW-DF2, 0.49 (43%) in r²SCAN+rVV10, 0.33 (29%) in optB88-vdW and 0.29 (25%) in RPBE. In rev-vdW-DF2, all of them were too strong. RPBE's error is mostly that of NH₃ and two alkanes, which it binds too weakly or not at all. In rev-vdW-DF2, 7 differences between them of over 0.2 eV (0.61 on average) were 25% off, and 100% had the right sign. So rev-vdW-DF2 missed our pass mark (0.2 eV and 25%, with differences under 50% off and 85% right in sign). Trends between faces are barely tested. No measured case had a halogen, a precursor or a large ligand, or was on Mo or a compound.", "A random 75 early fragments were searched again, about three times as hard and from another seed. In rev-vdW-DF2 that found a state over 0.1 eV lower (3% of a mean formation energy) in 6 of them, by at most 0.8 eV. The larger ones among them had had about 50 to 65 starts on PET-MAD, where later ones have 112."], "first_starts_that_became_something_else_on_PET-MAD": {"cyclo[C(CH3)2CH2N]*": 25, "CH3C(CH3)NCH2*": 7, "CH3C(CH2)NCH3*": 7}, "formation_energy_eV": {"reaction": "4 CH4(g) + NH3(g) → CH3C(CH2)(CH3)N* + 5.5 H2(g)", "rev-vdW-DF2": 2.35, "r²SCAN+rVV10": 2.73, "optB88-vdW": 2.26, "RPBE": 4.25, "range": "1.99 eV, 69% of their mean size (0.47 eV without RPBE)", "signs": "agree"}, "in_rev-vdW-DF2": {"bonded": "C to 1 Si; N to 1 Mo and 1 Si", "bonds_to_the_slab_Å": {"C1–Si(s)": [1.95], "N13–Si(s)": [1.75], "N13–Mo(s)": [2.07]}, "own_bonds_Å": {"C1–C4": 1.58, "C4–C5": 1.54, "C4–C9": 1.53, "C4–N13": 1.5}, "bader_charge_e": -1.71, "bader_charges_e": {"C1": -0.64, "C4": 0.34, "C5": 0.01, "C9": 0.02, "N13": -1.46}, "work_function_eV": {"clean": 5.07, "with_it": 4.46}, "d_band_centre_of_the_bonded_atoms_when_clean_eV": -0.1, "largest_move_of_a_slab_atom_Å": 0.43, "poses_and_their_eV_above_it_on_the_structures_mesh": [["C to 1 Si; N to 1 Mo and 1 Si", 0.0], ["C to 1 Si; N to 1 Mo and 2 Si", 0.11], ["C to 1 Si; N to 3 Si", 0.18], ["C to 1 Si (×2); N to 1 Mo and 2 Si", 0.19], ["C to 1 Si (×2); N to 2 Si", 0.27]], "structure_Å": "C1 0.00 0.00 1.36; H2 1.06 -0.26 1.47; H3 -0.55 -0.63 2.08; C4 -0.22 1.52 1.72; C5 -1.36 1.62 2.76; H6 -2.29 1.15 2.39; H7 -1.57 2.67 3.00; H8 -1.08 1.09 3.69; C9 1.04 2.10 2.37; H10 0.89 3.16 2.61; H11 1.27 1.55 3.29; H12 1.91 2.01 1.71; N13 -0.64 2.33 0.53; Si(s) -0.58 -0.61 -0.39; Mo(s) 0.22 3.33 -1.05; Si(s) -2.26 1.95 -0.01"}, "run_times": ["a search for a fragment's poses with the learned potential PET-MAD (73 atoms): 701 s on 16 vCPUs (AMD EPYC).", "relaxations with a learned potential, and not DFT (73 atoms): 19 s on one shared H100.", "rev-vdW-DF2 relaxation of a slab, 6 runs (60 to 73 atoms): 35 to 234 s each on 16 vCPUs (AMD EPYC, Intel Xeon).", "rev-vdW-DF2 single point on a slab, with a search for lower electronic states, 3 runs (60 to 73 atoms): 21 to 167 s each on 16 vCPUs (AMD EPYC, Intel Xeon).", "r²SCAN+rVV10 single point on a slab, with a search for lower electronic states, 2 runs (60 to 73 atoms): 89 to 94 s each on 16 vCPUs (AMD EPYC, Intel Xeon).", "optB88-vdW single point on a slab, with a search for lower electronic states, 2 runs (60 to 73 atoms): 33 to 38 s each on 16 vCPUs (AMD EPYC, Intel Xeon).", "RPBE single point on a slab, with a search for lower electronic states, 2 runs (60 to 73 atoms): 33 to 73 s each on 16 vCPUs (Intel Xeon).", "rev-vdW-DF2 force constants of an adsorbate by finite differences in the DFT code, 3 runs (73 atoms): 330 to 1,199 s each on 16 vCPUs (AMD EPYC, Intel Xeon)."]}